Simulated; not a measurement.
{"material": "GaN with Gd on 33.3% of the cation sites, as a (0001) film at 0% biaxial strain", "series": ["GaN with 16 X on cation sites, in a cell of 48 formula units, as a film at 0% strain: the element X changes", "GaN with n Gd on cation sites, in a cell of 48 formula units, as a film at 0% strain: the number n changes", "GaN with 16 Gd on cation sites, in a cell of 48 formula units, as a film: the strain changes"], "method": "Plane-wave PAW DFT in our DFT code, with static nuclei, in a neutral periodic cell of 48 formula units, Ga32Gd16N48. Structures were searched with the learned potential PET-MAD, which also proposed the steps, and relaxed on r²SCAN+rVV10's forces at the k-point (¼, ¼, ¼). Values in r²SCAN, PBEsol and LDA are each relaxed again in that functional, on its own lattice, and HSE06's are single points on the r²SCAN+rVV10 structures. Energies, gaps and charges are taken on four k-points that include Γ, after a search for lower electronic states, which also tries spin in the main method, and in the others if the gap is narrow. A gap is between the last filled and the first empty level there, a defect's included. The smooth cutoff is centred at 570 eV, or 510 eV in HSE06. The film is a bulk cell with no surfaces, whose plane is held at this strain from the same composition's stress-free wurtzite phase (positive is tensile). Its height is free. The cations are in one fixed quasi-random arrangement. The 4f shell of Gd is held in the core. Coordinations are Hoppe's effective ones, with their weighted bond lengths. The dopants' and vacancies' sites aren't searched again in the reversed state, so it can differ in energy. Uniform reversal is a climbing elastic band on which the columns of atoms along c are held in step. The atoms are otherwise free. A barrier is its top over the starting state. That top wasn't tested for a second unstable direction, so a lower way may lie beside it. The polarisation is half the charge that a reversal moves along c, by Berry phases. Those phases, and the images' and the reversed state's energies, are at (¼, ¼, ¼). The steepest slope is the field along c at which the band's own path would run downhill throughout. Nothing is relaxed in a field, so it only estimates the intrinsic coercive field. Real films switch by nuclei and moving walls, at lower fields. The free path holds no atoms, and its barrier depends on the cell's size. It was searched with PET-MAD, on which its way between the saddles rests. The other methods have only the saddle that is highest in the main one.", "known_errors": ["The checks against measurements give mean differences, for r²SCAN+rVV10 unless another method is named. Our marks were set beforehand. A value's is in brackets, and changes between compositions or stresses have to be within 50% of their size, with 80% going the right way.", "The polarisation, against the remanent one of AlScN, AlBN, AlYN, AlGdN, GaScN and ZnMgO films: 7% off on 15 values (mark 10%); the changes are 37% off; 6 of 6 go the right way. This met our marks.", "The steepest slope of a uniform reversal's energy against its polarisation, in stress-free cells, against alloy films' coercive fields: 4.0 times as large on 9 values (mark 50%). This missed our marks. In clamped AlScN it's 6 times. Films switch by nuclei and moving walls.", "That slope's relative changes, against those of coercive fields: the changes are 39% off; 12 of 14 go the right way. This met our marks.", "Barriers have no measured values. Other dopants weren't checked, nor the effects of vacancies.", "VASP's r²SCAN+rVV10 differs by 1% on 6 barriers (of 228 meV per formula unit on average).", "In undoped crystals, on 24 barriers (of 409 meV per formula unit on average), the differences from the RPA are 3% for r²SCAN+rVV10, 4% for r²SCAN, 8% for PBEsol, 4% for LDA and 2% for HSE06.", "The free path is searched twice, the second time harder, and the lower sound one is kept. ", "Our DFT code warns that the Berry phases' mesh is coarse, but 2×2×4 k-points changed 7 polarisations by 0.2% at most.", "Another quasi-random arrangement of the dopants changed 12 uniform barriers by 4% on average, and 19 meV per formula unit at most."], "starting_state": {"r²SCAN+rVV10": {"a_A": 3.404, "c_A": 5.354, "c_over_a": 1.573, "mean_u": 0.3872, "least_and_most_buckling_of_a_column_A": [0.32, 0.77], "volume_per_cation_site_A3": 26.87, "by_element": {"Ga": {"coordination": 3.9, "bond_A": 1.975, "bader_charge_e": 1.61}, "Gd": {"coordination": 4.0, "bond_A": 2.262, "bader_charge_e": 1.88}, "N": {"coordination": 3.5, "bond_A": 2.022, "bader_charge_e": -1.7}}, "mean_stress_in_the_plane_GPa": 0.0}, "gap_eV": {"r²SCAN+rVV10": 2.09, "HSE06": 2.9}}, "uniform_reversal": {"by the layered hexagonal structure": {"motion": "Each buckled layer flattens, and buckles the other way.", "barrier_meV_per_formula_unit": {"r²SCAN+rVV10": 353.4, "r²SCAN": 343.9, "PBEsol": 330.4, "LDA": 349.4, "HSE06": 352.5}, "polarisation_uC_per_cm2": {"r²SCAN+rVV10": 107.7, "r²SCAN": 107.3, "PBEsol": 107.5, "LDA": 109.5}, "steepest_slope_as_a_field_there_and_back_MV_per_cm": {"r²SCAN+rVV10": [30.4, 30.8], "r²SCAN": [29.6, 30.1], "PBEsol": [28.4, 28.9], "LDA": [30.2, 30.7]}, "reversed_state's_energy_meV_per_formula_unit": {"r²SCAN+rVV10": 0.9, "r²SCAN": 1.2, "PBEsol": 0.9, "LDA": 0.8}, "r²SCAN+rVV10": {"anions'_mean_travel_against_the_cations_A": 1.205, "effective_charge_of_an_anion_over_that_travel_e": -3.0, "images": {"charge_switched_uC_per_cm2": [0.0, 3.0, 12.6, 31.3, 54.2, 80.4, 108.5, 136.5, 162.4, 184.4, 202.6, 212.7, 215.4], "energy_meV_per_formula_unit": [0.0, 6.6, 41.7, 131.3, 240.0, 323.8, 353.4, 324.1, 241.6, 135.8, 45.5, 7.5, 0.9], "largest_force_left_eV_per_A": 0.06}}, "top": {"r²SCAN+rVV10": {"a_A": 3.404, "c_A": 5.328, "c_over_a": 1.565, "mean_u": 0.501, "least_and_most_buckling_of_a_column_A": [-0.03, 0.04], "volume_per_cation_site_A3": 26.74, "by_element": {"Ga": {"coordination": 3.2, "bond_A": 1.894, "bader_charge_e": 1.61}, "Gd": {"coordination": 4.1, "bond_A": 2.239, "bader_charge_e": 1.88}, "N": {"coordination": 2.8, "bond_A": 1.935, "bader_charge_e": -1.7}}, "mean_stress_in_the_plane_GPa": -11.2}, "gap_eV": {"r²SCAN+rVV10": 1.61, "HSE06": 2.42}}}}, "lowest_free_path_found": {"search": "PET-MAD relaxed 10 paths, towards 1 reversed state. The one that was kept, by its r²SCAN+rVV10 top, began as the route by the layered hexagonal structure, taken by single columns. It has 16 high summits in PET-MAD, of which r²SCAN+rVV10 refined 4.", "barrier_meV_per_formula_unit": {"r²SCAN+rVV10": 49.7, "r²SCAN": 44.0, "PBEsol": 47.8, "LDA": 53.1, "HSE06": 38.8}, "PET-MAD": {"deepest_well_on_the_way_under_both_polar_states_meV_per_formula_unit": 2}, "r²SCAN+rVV10": {"barrier_eV_per_cell": 2.39, "barrier_over_the_lowest_uniform_one": 0.14, "columns_at_the_top": {"under a fifth of the way": 11, "on their way": 1, "over four fifths of the way": 12}}, "top": {"r²SCAN+rVV10": {"a_A": 3.404, "c_A": 5.48, "c_over_a": 1.61, "mean_u": 0.5034, "least_and_most_buckling_of_a_column_A": [-0.83, 0.78], "volume_per_cation_site_A3": 27.5, "by_element": {"Ga": {"coordination": 3.9, "bond_A": 1.966, "bader_charge_e": 1.61}, "Gd": {"coordination": 4.1, "bond_A": 2.282, "bader_charge_e": 1.91}, "N": {"coordination": 3.4, "bond_A": 2.016, "bader_charge_e": -1.71}}, "mean_stress_in_the_plane_GPa": 0.6}, "gap_eV": {"r²SCAN+rVV10": 1.77, "HSE06": 2.54}}}, "changes": {"from": "GaN with Gd on 33.3% of the cation sites, stress-free", "the barrier to uniform reversal by the layered hexagonal structure, in meV per formula unit": {"r²SCAN+rVV10": 75.9, "r²SCAN": 63.7, "PBEsol": 78.1, "LDA": 86.7, "HSE06": 74.8, "methods_agree_on_the_sign": "yes"}, "the barrier on the lowest free path found, in meV per formula unit": {"r²SCAN+rVV10": 0.3, "r²SCAN": 0.4, "PBEsol": 0.2, "LDA": 0.2, "HSE06": -0.4, "methods_agree_on_the_sign": "too close to tell"}, "the polarisation that reverses by the layered hexagonal structure, in μC/cm²": {"r²SCAN+rVV10": 0.2, "r²SCAN": 0.1, "PBEsol": 0.1, "LDA": 0.2, "methods_agree_on_the_sign": "too close to tell"}}, "r²SCAN+rVV10_structure_at_the_top_by_the_layered_hexagonal_structure": {"cell_A": [[10.213, 0.0, 0.0], [0.0, 11.793, 0.0], [0.0, 0.0, 10.656]], "fractional_positions": {"Ga": "0.0027 0.0356 0.9721; 0.1613 0.2565 0.9623; 0.9988 0.1561 0.2649; 0.9896 0.0003 0.4684; 0.1563 0.2528 0.4807; 0.9847 0.1714 0.6763; 0.1475 0.4159 0.7065; 0.0012 0.6873 0.2084; 0.1582 0.9287 0.2416; 0.9808 0.4985 0.4670; 0.9903 0.6694 0.7213; 0.1584 0.9256 0.7110; 0.3317 0.1641 0.2228; 0.4961 0.3935 0.2377; 0.5144 0.2431 0.4878; 0.3365 0.4934 0.9709; 0.5057 0.7268 0.9493; 0.5098 0.9236 0.2233; 0.5152 0.7459 0.4948; 0.5106 0.9064 0.7147; 0.8348 0.2521 0.9887; 0.6693 0.1555 0.2310; 0.6770 0.9937 0.4891; 0.8231 0.2461 0.4545; 0.6825 0.1637 0.7282; 0.8396 0.4144 0.7118; 0.6588 0.4983 0.9837; 0.8373 0.9285 0.2161; 0.6731 0.4980 0.4667; 0.8269 0.7494 0.4764; 0.6889 0.6688 0.7174; 0.8454 0.9231 0.7141", "Gd": "0.1539 0.4028 0.2246; 0.9959 0.4948 0.9596; 0.1687 0.7711 0.9649; 0.1521 0.7521 0.4693; 0.3381 0.9989 0.9866; 0.5048 0.2541 0.9830; 0.3486 0.0063 0.4614; 0.3229 0.1683 0.7219; 0.5185 0.4168 0.7208; 0.3390 0.6619 0.2169; 0.3350 0.4823 0.4733; 0.3312 0.6662 0.7219; 0.6697 0.9975 0.9520; 0.8251 0.4122 0.2268; 0.8316 0.7634 0.9613; 0.6706 0.6719 0.2303", "N": "0.9914 0.0011 0.2493; 0.1673 0.2168 0.2604; 0.9887 0.1652 0.4743; 0.1307 0.4117 0.4462; 0.0038 0.0105 0.6929; 0.1335 0.2616 0.6854; 0.9991 0.1926 0.9689; 0.1867 0.4094 0.9898; 0.9910 0.5332 0.1993; 0.1587 0.7665 0.2230; 0.9698 0.6529 0.5015; 0.1537 0.9354 0.4412; 0.9954 0.5005 0.7323; 0.1447 0.7659 0.7106; 0.0052 0.6723 0.9316; 0.1433 0.9491 0.0128; 0.3453 0.0028 0.2282; 0.4980 0.2353 0.2144; 0.3382 0.1947 0.4987; 0.5315 0.3995 0.5000; 0.3328 0.9772 0.7194; 0.5251 0.2324 0.7526; 0.3112 0.1763 0.9471; 0.4997 0.4338 0.9508; 0.3441 0.4742 0.2492; 0.4980 0.7738 0.2397; 0.3504 0.6728 0.4746; 0.5274 0.9056 0.5111; 0.3108 0.4815 0.6960; 0.5285 0.7412 0.7059; 0.3425 0.6512 0.9662; 0.4966 0.8795 0.9287; 0.6704 0.9953 0.2191; 0.8349 0.2268 0.2521; 0.6628 0.1528 0.4482; 0.8287 0.4112 0.4546; 0.6776 0.0032 0.7231; 0.8269 0.2545 0.6923; 0.6904 0.1684 0.0115; 0.8056 0.4071 0.9859; 0.6361 0.4869 0.2431; 0.8511 0.7738 0.2059; 0.6723 0.6628 0.4557; 0.8357 0.9102 0.4971; 0.7014 0.5146 0.7071; 0.8352 0.7605 0.7341; 0.6578 0.6529 0.9916; 0.8657 0.9444 0.9349"}}, "run_times": ["one route's r²SCAN+rVV10 relaxations and elastic bands in our DFT code, with starts and steps from PET-MAD (96 atoms): 1,202 s on 8 vCPUs (AMD EPYC 9755).", "a search for paths with PET-MAD, and its r²SCAN+rVV10 saddles in our DFT code, 2 runs (96 atoms): 1,916 to 4,982 s each on 16 vCPUs (Intel Xeon 6975P-C).", "r²SCAN+rVV10 single points in our DFT code, with a search for lower electronic states and Bader charges (96 atoms): 905 s on 8 vCPUs (Intel Xeon 6975P-C).", "the phases, bands and saddle relaxed again in r²SCAN, in our DFT code, with steps from PET-MAD (96 atoms): 822 s on 8 vCPUs (AMD EPYC 9755).", "r²SCAN single points in our DFT code, with a search for lower electronic states (96 atoms): 294 s on 8 vCPUs (AMD EPYC 9755).", "the phases, bands and saddle relaxed again in PBEsol, in our DFT code, with steps from PET-MAD (96 atoms): 487 s on 8 vCPUs (AMD EPYC 9755).", "PBEsol single points in our DFT code, with a search for lower electronic states (96 atoms): 248 s on 8 vCPUs (AMD EPYC 9755).", "the phases, bands and saddle relaxed again in LDA, in our DFT code, with steps from PET-MAD (96 atoms): 675 s on 8 vCPUs (AMD EPYC 9755).", "LDA single points in our DFT code, with a search for lower electronic states (96 atoms): 230 s on 8 vCPUs (AMD EPYC 9755).", "HSE06 single points in our DFT code, with a search for lower electronic states (96 atoms): 35 s on one H100.", "r²SCAN+rVV10 single points in our DFT code, with a search for lower electronic states and Berry phases (96 atoms): 560 s on 8 vCPUs (AMD EPYC 9755).", "r²SCAN single points in our DFT code, with a search for lower electronic states and Berry phases (96 atoms): 556 s on 8 vCPUs (AMD EPYC 9755).", "PBEsol single points in our DFT code, with a search for lower electronic states and Berry phases (96 atoms): 430 s on 8 vCPUs (AMD EPYC 9755).", "LDA single points in our DFT code, with a search for lower electronic states and Berry phases (96 atoms): 382 s on 8 vCPUs (AMD EPYC 9755)."]}